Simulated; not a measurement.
{"formula": "Zr3RhSe", "space_group": "Cmcm", "property": "plasma frequency and Fermi velocity", "method": {"name": "r²SCAN", "program": "The DFT code and BoltzTraP2 26.3.1", "known_error": "In our tests on 28 metals, its plasma frequencies missed the measured ones by 13% in the median and were mostly too high, most of all in the magnets Fe and FeSn, at 1.7 and 2.6 times the measured."}, "notes": ["BoltzTraP2 interpolated the bands from 1158 irreducible k-points. The sums over the Fermi surface are at 300 K, without spin–orbit coupling. The plasma frequency is Drude's, unscreened. All electrons are taken to have one mean free path λ, which isn't calculated. Correlations that make electrons heavier are left out."], "structure": {"cell": {"a": 3.521, "b": 12.21, "c": 9.717}, "sites": [["Zr", "4c", 0, 0.0773, 0.25], ["Zr", "8f", 0, 0.3423, 0.0801], ["Rh", "4c", 0, 0.7434, 0.25], ["Se", "4a", 0, 0, 0]], "relaxed_in": "r²SCAN", "starting_structure": "a calculated one from the Open Quantum Materials Database"}, "values": {"plasma_frequency_eV": 2.88, "rms_fermi_velocity_1e5_m_per_s": 3.97, "resistivity_times_mean_free_path_1e-16_ohm_m2": 24.8, "lowest_plasma_frequency_eV": 2.13, "highest_plasma_frequency_eV": 3.81, "resistivity_times_mean_free_path_along_best_axis_1e-16_ohm_m2": 15.9, "resistivity_times_mean_free_path_along_worst_axis_1e-16_ohm_m2": 39.5}, "ground_state": {"method": "r²SCAN", "program": "dft", "energy_above_hull_meV_per_atom": 76, "magnetic_order": "none"}, "notes_on_the_results": {"notes": ["The plasma frequency is 3.81 eV along a, 2.43 along b and 2.13 along c, with a root mean square of 2.88. On their own k-mesh, these sums have 0.42 states per eV and atom at the Fermi level.", "The resistivity times λ is 15.9 × 10⁻¹⁶ Ω m² along a, 30.8 along b and 39.5 along c, with a harmonic mean of 24.8."]}, "run_times": {"this_property": ["r²SCAN single point with band energies, 7 runs (10 atoms, 240 k-points): from 7 s (bands at 88 k-points) to 37 s (bands at 1,158 k-points) on 16 vCPUs, summing to 1.9 min.", "BoltzTraP2, band interpolation and Boltzmann transport, 4 runs (10 atoms, 7 bands): from 3 s (88 irreducible k-points) to 8 s (1,158 irreducible k-points) on 4 vCPUs (Intel Xeon), summing to 17 s.", "Together these used 32 vCPU-minutes."]}}